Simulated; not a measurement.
{"formula": "NiBi2", "space_group": "C2/m", "property": "Raman spectrum", "method": {"name": "harmonic modes at Γ, from force constants by displacements in r²SCAN+rVV10", "program": "The DFT code, with our own scripts for the modes and their symmetries", "known_error": "In our tests on 8 metals, half of 23 measured Raman lines were met within 2.1%, but three were 13 to 15% off."}, "notes": ["Only a few kinds of bond are examined in naming a mode's motion, so it may also stretch others.", "The lines' areas aren't calculated.", "The k-points can move a metal's low modes far: in our tests a denser mesh raised one by half in one metal, and made a large imaginary one real in another.", "The vibrations are calculated without spin–orbit coupling, which can shift them with such heavy atoms.", "The remaining notes are on the crystal's structure and ground state.", "The measured crystal that matches it was made under high pressure, and may be only metastable at normal pressure."], "caution": "Some of these results are doubtful; see the notes after them.", "structure": {"cell": {"a": 12.879, "b": 4.037, "c": 5.511, "beta": 100.43}, "sites": [["Ni", "4i", 0.2306, 0, 0.3489], ["Bi", "4i", 0.1613, 0, 0.82], ["Bi", "4i", 0.412, 0, 0.6926]], "relaxed_in": "r²SCAN+rVV10", "starting_structure": "a measured one from the Crystallography Open Database"}, "values": {"lines_allowed_by_symmetry": 9, "strongest_line_cm-1": null, "strongest_line_percent_of_area": null, "strongest_line_efficiency_1e-9_per_cm_per_sr": null, "total_efficiency_1e-9_per_cm_per_sr": null, "lines": [{"frequency_cm-1": 54, "symmetry": "Ag", "kinetic_energy_and_motion": "Bi 95%"}, {"frequency_cm-1": 63, "symmetry": "Bg", "kinetic_energy_and_motion": "Bi 95%"}, {"frequency_cm-1": 67, "symmetry": "Bg", "kinetic_energy_and_motion": "Bi 99%"}, {"frequency_cm-1": 67, "symmetry": "Ag", "kinetic_energy_and_motion": "Bi 96%"}, {"frequency_cm-1": 95, "symmetry": "Ag", "kinetic_energy_and_motion": "Bi 99%"}, {"frequency_cm-1": 102, "symmetry": "Ag", "kinetic_energy_and_motion": "Bi 100%"}, {"frequency_cm-1": 153, "symmetry": "Ag", "kinetic_energy_and_motion": "Ni 91%; stretches Ni–Bi"}, {"frequency_cm-1": 163, "symmetry": "Ag", "kinetic_energy_and_motion": "Ni 98%; stretches Ni–Bi"}, {"frequency_cm-1": 214, "symmetry": "Bg", "kinetic_energy_and_motion": "Ni 94%; stretches Ni–Bi"}], "optical_modes_by_where_symmetry_allows_them": {"Raman": "6Ag + 3Bg", "infrared": "2Au + 4Bu"}}, "ground_state": {"method": "r²SCAN+rVV10", "program": "dft", "energy_above_hull_meV_per_atom": 1, "magnetic_order": "none"}, "notes_on_the_results": {"notes": ["In r²SCAN+rVV10 the crystal has no gap, so any laser would be in resonance.", "A separate calculation of its harmonic spectrum, by frozen waves, found no imaginary mode at its own wavevectors."]}, "run_times": {"this_property": ["r²SCAN+rVV10 finite-difference Γ-point phonons with their ground state (6 atoms, 672 k-points): 5.9 min on 16 vCPUs (AMD EPYC)."]}}